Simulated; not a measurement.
{"formula": "BaLa2(Te3O8)(TeO3)2", "space_group": "C2/c", "property": "large polarons", "method": {"name": "r²SCAN, by Fröhlich's model and Feynman's solution of it, from the band masses, the Born charges and the vibrations at Γ", "program": "dft", "known_error": "In our tests on six simple semiconductors and halides, the electrons' coupling lay within 20% of the value that follows from measurements in five (listed by Devreese, arXiv:cond-mat/0004497) and was half of it in CuCl (whose measured phonon we took from memory), and holes, edges of d or f bands and compounds of Pb, Bi or Po weren't tested."}, "notes": ["Spin–orbit coupling is left out. Where an edge is made of the levels of Te, other than s levels, it can change that carrier's mass severalfold, and the other values change with the mass.", "Masses are in electron masses, at the polar phonons' energy from each band edge, and α is the Fröhlich coupling. The model leaves out short-range forces, which can trap a carrier whatever its α.", "Here k is in the reciprocal vectors of the cell that is given.", "The remaining notes are on the crystal's structure and ground state.", "The gap in r²SCAN is typically 20 to 30% too narrow, by our tests."], "structure": {"cell": {"a": 19.132, "b": 6.056, "c": 13.326, "beta": 107.97}, "sites": [["Ba", "4c", 0.25, 0.25, 0], ["La", "8f", 0.1746, 0.2251, 0.6692], ["Te", "4e", 0, 0.7063, 0.25], ["Te", "8f", 0.0541, 0.2521, 0.03], ["Te", "8f", 0.1423, 0.2455, 0.3397], ["O", "8f", 0.0599, 0.0987, 0.7071], ["O", "8f", 0.0647, 0.4639, 0.587], ["O", "8f", 0.0819, 0.2891, 0.9052], ["O", "8f", 0.1489, 0.1621, 0.1087], ["O", "8f", 0.1683, 0.2405, 0.4857], ["O", "8f", 0.2015, 0.4836, 0.3202], ["O", "8f", 0.2118, 0.0307, 0.3291]], "relaxed_in": "r²SCAN", "starting_structure": "a calculated one from the Materials Project"}, "values": {"electron_frohlich_coupling": null, "electron_polaron_binding_meV": null, "electron_polaron_mass_m_e": null, "hole_frohlich_coupling": 6.16, "hole_polaron_binding_meV": null, "hole_polaron_mass_m_e": null, "mean_longitudinal_polar_phonon_meV": 38}, "ground_state": {"method": "r²SCAN", "program": "dft", "energy_above_hull_meV_per_atom": 0, "magnetic_order": "none"}, "notes_on_the_results": {"notes": ["ε∞ is 4.04 and ε₀ is 20.5, and 1/ε∞ − 1/ε₀, as a mean over directions, is 0.197. The longitudinal polar modes that screen most lie between 9 and 97 meV. One mean stands for them only roughly.", "Electrons, at a point near k = (0.05, 0.49, −0.04): the conductivity mass is 3.4, and α uses ⟨√m⟩² = 3.9. Summed over the polar modes, α is 7.73, and with a mean phonon of 39 meV the length √(ħ/2mω) is 5.0 Å. The polaron is bound by 362 meV, and its mass is 250. With the band's anisotropy, the coupling adds to the polaron's mass, to first order, as α = 12.57 would in a round band. By direction and band, the masses run from about 1.2 to 33 or more, so one mass stands for them only roughly. The polaron's binding and mass are unsure, since so strongly coupled a carrier may well trap itself and hop, which a large polaron's model doesn't describe. None of these numbers for the electrons counts as a value, since in some directions their band turns back short of the energy at which its mass is fitted, so that the fitted masses jump from one direction to the next.", "Holes, at Γ: the conductivity mass is 2.3, and α uses ⟨√m⟩² = 2.4. Summed over the polar modes, α is 6.16, and with a mean phonon of 38 meV the length √(ħ/2mω) is 6.5 Å. The polaron is bound by 266 meV, and its mass is 24. With the band's anisotropy, the coupling adds to the polaron's mass, to first order, as α = 7.28 would in a round band. By direction and band, the masses run from about 1.4 to 7.8 or more, so one mass stands for them only roughly. The polaron's binding and mass count as no value, since so strongly coupled a carrier may well trap itself and hop, which a large polaron's model doesn't describe.", "Each band within 0.12 eV of an edge is calculated out to 0.4 Å⁻¹ from it, and interpolated smoothly between the calculated directions. The conductivity mass is from the carriers' mean squared speed in those bands, by Boltzmann's weights. Their kT is set to two fifths of the phonons' energy, so that a parabolic band's current would be carried at that energy.", "For the coupling and the range of masses, a band is taken as a parabola in each direction, which understates α and the polaron's mass where it flattens further out. Where it doesn't reach the phonons' energy, the parabola is fitted where it comes nearest to that, and is rough. In the coupling, a split-off band counts by its Boltzmann factor at 300 K, or is left out if it's over 0.04 eV away and flat in some direction. A polaron's mass is the conductivity mass times the factor that Feynman's whole solution gives for the ellipsoid that best fits its band."]}, "run_times": {"this_property": ["r²SCAN DFPT Γ-point phonons, permittivity and Born charges with their ground state (44 atoms, 16 k-points, further k-points of its own for the field's response): 10 s on one H100 GPU.", "r²SCAN single point with band energies, 3 runs (44 atoms, 16 k-points): from 8 s (bands at 1 k-point) to 3.7 min (bands at 393 k-points) on 16 vCPUs (Intel Xeon), summing to 5.0 min.", "Together these used 81 vCPU-minutes and 10 s of an H100."]}}